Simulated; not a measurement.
{"formula": "EuZrSi3O9", "space_group": "P-6c2", "property": "Mössbauer parameters", "of": {"nucleus": "151Eu"}, "method": {"name": "r²SCAN", "program": "dft", "known_error": "In our tests its isomer shifts missed 26 measured ones by 1.3 mm/s on average, of a range of 14."}, "notes": ["The parameters are for atoms at rest. Velocities are for the γ ray of 21.54 keV. The coupling is eQVzz, for the ground level's tabulated quadrupole moment Q of +903 mb (Stone, IAEA, INDC(NDS)-0833, 2021).", "The isomer shift is against EuF₃, from the density at the nucleus by a straight line that is fitted to the measured shifts of 26 sites. It spreads the shifts of Eu(II) about half as widely again as they are measured. For Eu(III) it has held only in oxides and a fluoride. Beside Cl and Br, r²SCAN left that ion partly divalent, and its shift 4 mm/s too low. We haven't compared this nucleus's calculated couplings with measured ones.", "Spin–orbit coupling is left out, which can move the gradients at and beside Eu. In our tests it moved some heavy elements' by next to nothing, and Bi's in Bi₂Se₃ by over half.", "The gradients are those of the magnetic state, whose order, uneven filling of the orbitals or slight distortion can give a site a gradient or an asymmetry that the structure's symmetry forbids.", "The remaining notes are on the crystal's structure and ground state.", "r²SCAN can make the volume of a compound of divalent Eu 5% too small.", "r²SCAN puts europium's filled 4f states too high, so the real gap may be much wider than r²SCAN's.", "r²SCAN can choose the wrong magnetic order, or give one to a crystal that really has none."], "caution": "The crystal's structure or ground state is in some doubt; see the notes after the results.", "values": {"sites": {"Eu": {"isomer_shift_mm_per_s": -15.2, "quadrupole_coupling_mm_per_s": 18.28, "Vzz_1e21_V_per_m2": 14.5, "asymmetry": 0, "Vzz_axis": "along c"}}}, "structure": {"cell": {"a": 6.62, "c": 10.076}, "sites": [["Eu", "2a", 0, 0, 0], ["Zr", "2c", "1/3", "2/3", 0], ["Si", "6k", 0.4311, 0.0533, 0.25], ["O", "6k", 0.4203, 0.2941, 0.25], ["O", "12l", 0.0866, 0.3904, 0.1161]], "relaxed_in": "r²SCAN", "starting_structure": "a guess, made by putting other elements into another crystal's structure, and relaxing or resizing it with learned potentials"}, "ground_state": {"method": "r²SCAN", "program": "dft", "energy_above_hull_meV_per_atom": 12, "magnetic_order": "ferromagnetic", "kind_of_order_is_decided_in_this_method": false}, "notes_on_the_results": {"notes": ["No hyperfine field is given, since in our tests at Eu and Gd its contact part was 3 to 8 times the whole measured field.", "The remaining notes are on the crystal's structure and ground state.", "The magnetic order is undecided, since the lowest states are too close to rank with confidence.", "The gap depends on the order: in r²SCAN and on the same k-points, another state, with opposed spins and no net moment, has a gap that is 0.07 eV wider."]}, "run_times": {"this_property": ["r²SCAN single point with electric field gradients (28 atoms, 144 k-points, spin-polarised): 56 s on 16 vCPUs (Intel Xeon)."]}}